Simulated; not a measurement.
{"formula": "Ca3Bi2O", "space_group": "Cmcm", "property": "optical response and colour of a metal", "method": {"name": "r²SCAN+rVV10", "program": "dft", "known_error": "In our tests on 21 metals, its reflectance near 633 nm missed the measured one by 4 percentage points in the median, but by 19 to 28 in copper, TiN and AuAl₂, and in an earlier test by 38 in VN."}, "notes": ["The spectrum is that of independent particles, without local fields or spin–orbit coupling. The free electrons' damping isn't calculated, but taken as 0.1 eV. The transitions between bands are smeared by 0.1 eV, and their lifetimes, which would smooth peaks and dips, are left out.", "The lowest plasmon is taken as the first energy at which ε₁ rises through zero with an ε₂ under 2, or under 5 if that zero is sharp. The strongest peak of energy loss can lie far higher."], "structure": {"cell": {"a": 3.694, "b": 24.343, "c": 7.025}, "sites": [["Ca", "4c", 0, 0.2033, 0.25], ["Ca", "8f", 0, 0.4039, 0.5041], ["Bi", "4c", 0, 0.0016, 0.25], ["Bi", "4c", 0, 0.818, 0.25], ["O", "4c", 0, 0.6498, 0.25]], "relaxed_in": "r²SCAN+rVV10", "starting_structure": "a calculated one from the Alexandria database"}, "values": {"unscreened_plasma_energy_of_free_electrons_eV": 4.99, "least_unscreened_plasma_energy_over_polarisations_eV": 0.11, "polarisation_of_plasmon_and_onset": "along a", "lowest_plasmon_eV": 2.63, "interband_onset_eV": null, "width_of_clear_window_above_plasmon_eV": 0.01, "reflectance_percent": {"450 nm": 25, "550 nm": 43, "633 nm": 42, "650 nm": 43}, "permittivity_at_633_nm": {"ε1": 2.2, "ε2": 0.93}, "dip_in_reflectance": {"wavelength_nm": 460, "reflectance_percent": 25}, "interband_ε2": {"0.5 eV": 1.8, "0.75 eV": 0.61, "1 eV": 0.46, "1.25 eV": 0.35, "1.5 eV": 0.47, "2 eV": 0.65, "3 eV": 7.3, "5 eV": 7.2}, "colour_CIELAB": {"L*": 70, "a*": -6, "b*": 19, "C*": 20}, "sunlight_absorbed_by_an_opaque_piece_percent": 46, "daylight_through_a_10_nm_film_percent": 67, "width_of_hyperbolic_range_eV": 2.22, "absorption_of_a_small_sphere_in_water_um2_per_um3": {"400 to 700 nm": 23, "700 to 1350 nm": 11}, "mean_interband_ε2_from_800_to_2500_nm": 0.57}, "ground_state": {"method": "r²SCAN+rVV10", "program": "dft", "energy_above_hull_meV_per_atom": 38, "magnetic_order": "none"}, "notes_on_the_results": {"notes": ["A reflectance is a flat surface's at normal incidence, and the colour is that of its mirror reflection in daylight. They and ε are means over polarisations. The film is free-standing, and the sunlight is AM1.5G. The sphere is far smaller than the wavelength, and a value for a range is a mean over photon energy. The dip is the lowest clear local minimum from 390 to 750 nm, and its place is only rough.", "The crystal is so anisotropic that the film is calculated from the whole tensor of ε, and not from its mean. The film's value is the daylight that passes through flat grains which are much wider than the wavelength, averaged over all their orientations, for unpolarised light that falls face on. A single crystal 10 nm thick would pass 50 to 83%, depending on its orientation. A film whose grains are far smaller than its thickness would pass 65%, by Bruggeman's effective medium. We haven't tested either model of the grains against a measured film, and grains of a size between them can give a value outside both.", "The free electrons' plasma energy is 4.99 eV (6.9 along a, 0.1 along b and 5.2 along c). The plasmon is given for light polarised along a, where the crystal conducts best. With the transitions between bands, the lowest plasmon lies at 2.63 eV, where that polarisation's ε₁ rises through zero and ε₂, with the free electrons' part, is 1.2. By axis, the lowest plasmons are: 2.63 eV along a, none under 8 eV (a zero at 5.29 eV is too damped) along b and 1.86 eV along c.", "Up to 8 eV, the mean ε₂ of the transitions between bands has local peaks of 10 at 3.4 eV and 9.3 at 4.5 eV. For light polarised along a, the ε₂ of the transitions between bands is already over 1 at 0.3 eV, the lowest energy that is looked at, so no onset is given. But it falls under 1 higher up. Counting only energies below 5 eV, it stays there longest from 0.70 eV, and that stretch ends at 2.63 eV. It stays under 1 from the plasmon up to 2.63 eV, which is a clear window of 0.01 eV, less than the transitions are smeared by.", "At 633 nm, by axis, ε is −7.1 + 1.2i along a, 12 + 0.65i along b and 1.1 + 0.96i along c. Depending on the polarisation, it reflects 90% along a, 31% along b and 4% along c, a contrast of 86 points.", "Between 0.5 and 5 eV, a small sphere of it in water absorbs with its most prominent peak at 2.27 eV, where its cross-section for each volume is 84 μm² per μm³ and ε is −3.5 + 0.99i for the polarisation that absorbs most. The sphere's plasmon needs ε₁ near −3.5 and a small ε₂.", "From 0.3 eV, the lowest energy that is looked at, to 2.52 eV the crystal is hyperbolic: ε₁ is negative for one polarisation and positive for another, and in both larger in size than ε₂. The loss matters least at 1.20 eV, where ε is −28 + 3.0i along a, 9.7 + 0.14i along b and −13 + 2.1i along c. Its upper end is set by the negative ε₁, and just beyond it ε is −0.95 + 1.0i along a."]}, "run_times": {"this_property": ["r²SCAN+rVV10 single point with independent-particle optics (12 atoms, 240 k-points, 117 empty bands): 10 min on 16 vCPUs (AMD EPYC)."]}}